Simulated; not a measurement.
{"material": "amorphous SiO₂/largely crystalline HfO₂ with an oxide layer of 50% Al and 50% Ta, at 10.9×10¹⁴ cations/cm²", "family": "thinner and thicker dipole layers between amorphous silica and largely crystalline hafnia", "design": {"dopant": "Ta", "codopant": "Al", "share": 50, "cations": 12}, "added_cations_1e14_per_cm2": {"Al": 5.44, "Ta": 5.44}, "method": "Learned potentials made this structure. NEP89 quenched the two films, and PET-MAD relaxed them, and then, with every mass set to 25 u, melted the middle of the stack at 5000 K, held it at 3200 K for 4.5 ps, cooled it to 1400 K in 9 ps and then to 100 K, and relaxed it. r²SCAN at 500 eV (PAW, Γ point, dipole correction) then relaxed it for up to 12 steps, towards 0.12 eV/Å. Atoms tagged 0 stayed where the potentials put them, and those tagged 2 moved as one body. The undoped stacks' and crystalline oxides' values were calculated beforehand in the DFT code, with the same PAW files. A threshold shift is the vacuum step of a blank, which is the same stack with a layer of HfO₂, less this stack's. The blank's layer has as many cations as this one. What HSE06 adds to the blank is taken from a blank with eight. No cell was tested for whether bonds still join the silica to the hafnia.", "check_against_measurements": "At this dose the method failed its check. With La, Al and Y, mean shifts from the blank were 0.37 V off, where predicting no shift gives 0.29, though the three came out in the measured order. From the stack with no layer, which wasn't the check's zero, they were 0.20 V off. The measured values were interpolated or scaled from other doses, and the other elements and quantities are unchecked at this one. Measured with Al alone, in other stacks: +40 mV for each 10¹⁴/cm² (Suarez-Segovia et al., IEEE Electron Device Letters), and +0.12 V for 0.56 nm of its oxide (Zheng et al., IEEE Transactions on Electron Devices, 2022). Measured with Ta alone, in other stacks: about +0.1 V from a cap of unknown dose (Sato et al., VLSI Symposium 2008).", "limits": "There is no silicon channel, gate metal or fixed charge, and the layer was put at the interface by hand. The potentials have no explicit long-range electrostatics. PET-MAD's energies favour large dipoles more than r²SCAN's do, so it probably exaggerates differences between layers. The slab's free faces can set its gap. The melt's height is fixed by an assumed volume for each oxide, which the added thickness mostly repeats.", "note": "This is one small glass. Its step scatters from glass to glass by 0.6 to 1.2 V, depending on the layer, so only the mean of many is a prediction. A state's shares are as the DFT code divides it among the atoms, and another division would give other shares.", "zero_of_the_shifts": "The blank only adds HfO₂ to HfO₂, which should shift nothing, yet its vacuum step lies 0.41 ± 0.05 V from that of the stack with no layer, for an unknown cause. So the zero of these shifts is unsure by about that much, and those from the blank were mostly more negative than the measured ones.", "threshold_shift_of_all_cells_V": {"mean": 0.024, "standard_error": 0.073, "cells": 128, "mean_from_the_stack_with_no_layer": 0.434}, "r2SCAN": {"vacuum_step_hafnia_less_silica_eV": -2.445, "slab_gap_eV": 3.32, "highest_filled_state_shares": {"O": 0.96, "Si": 0.01, "Hf": 0.0, "Al": 0.03, "Ta": 0.0}, "lowest_empty_state_shares": {"O": 0.39, "Si": 0.0, "Hf": 0.59, "Al": 0.0, "Ta": 0.01}, "threshold_shift_V": 0.975, "largest_force_left_eV_per_angstrom": 0.095, "dopants": {"Al": {"effective_coordination_number": 3.95, "oxygen_bond_angstrom": 1.793, "share_of_its_oxygens_on_Si": 0.61, "share_of_its_oxygens_on_Hf": 0.22}, "Ta": {"effective_coordination_number": 4.75, "oxygen_bond_angstrom": 1.913, "share_of_its_oxygens_on_Si": 0.16, "share_of_its_oxygens_on_Hf": 0.52}}, "Si_O_Si_bridges": 40, "oxygens_on_one_Si": 16, "O_O_bonds": 0}, "structure_from_the_learned_potentials": {"cell_angstrom": [10.5, 10.5, 30.0], "elements": "O O O O O Si Si O Si Si Si O Si Si O O O Si O Si Si O O Si Si Si O O O O O Si O O O O O O O O Si O O O Si O O O O O O O O Si O O O Si Si O Si Si Si O Si O Si O O O O O Hf O O O Hf O Hf O O O O O O O Hf O O O Hf Hf O O O O Hf O O O O O O Hf Hf O Hf O Hf O O Hf O O Hf Hf O O Hf O Hf O Hf O Hf O Hf O O Hf O Hf O O Hf O O O O O O O Hf Hf O Al O O Al Ta O O Ta Al Ta O Al O O Al Ta O Ta O O O O O O O O O Al O O Ta O O O O", "tags": "101011000000111100101101001100010011001110100001010111001011010010110110211222221212112212212221212111111112222111222112211211122212121221211211111111111111111111111111111111111111", "positions_angstrom": [[2.004, 6.38, 12.717], [6.463, 9.793, 5.034], [6.394, 3.855, 11.486], [7.145, 3.904, 5.415], [2.703, 0.611, 12.734], [9.218, 0.816, 8.749], [5.062, 9.721, 5.872], [4.737, 3.018, 5.958], [2.286, 0.317, 5.951], [1.471, 7.931, 7.22], [6.609, 5.971, 8.307], [3.157, 4.156, 7.688], [2.131, 4.997, 11.828], [2.504, 7.533, 13.732], [1.538, 8.161, 8.83], [0.669, 4.368, 12.049], [5.326, 6.929, 7.932], [5.747, 4.28, 6.15], [3.387, 4.072, 12.211], [3.699, 2.698, 7.148], [2.44, 9.109, 9.79], [9.196, 2.715, 12.879], [3.79, 0.089, 5.316], [9.802, 1.412, 13.55], [8.681, 3.822, 5.983], [6.807, 9.943, 8.301], [9.409, 10.061, 9.728], [2.698, 0.059, 9.07], [4.597, 8.189, 5.762], [6.177, 4.528, 7.7], [0.676, 4.201, 8.327], [3.42, 1.454, 9.435], [8.748, 3.639, 7.602], [8.982, 10.395, 5.095], [9.355, 5.001, 14.45], [6.815, 5.908, 9.879], [1.889, 9.407, 6.663], [8.011, 6.479, 7.586], [9.844, 2.12, 9.468], [7.574, 0.878, 8.54], [2.154, 4.127, 9.007], [4.516, 2.015, 8.366], [7.658, 0.422, 12.083], [9.978, 0.842, 7.311], [9.97, 1.032, 5.695], [5.452, 10.163, 7.411], [8.366, 7.775, 5.272], [2.33, 2.632, 9.655], [2.732, 6.909, 6.968], [3.87, 8.553, 10.288], [0.962, 0.732, 5.087], [5.234, 10.073, 12.435], [4.324, 1.242, 10.727], [1.459, 10.065, 12.506], [9.45, 2.54, 5.336], [2.49, 1.681, 6.825], [8.279, 5.617, 12.083], [7.912, 9.303, 5.613], [7.664, 7.146, 12.511], [6.668, 9.306, 9.87], [9.066, 6.73, 6.327], [7.496, 4.785, 10.828], [4.341, 6.862, 6.623], [4.889, 5.607, 5.718], [4.212, 0.843, 12.254], [9.337, 5.275, 5.645], [9.724, 3.615, 8.881], [6.149, 7.394, 11.98], [0.046, 7.358, 6.657], [2.308, 5.233, 10.175], [8.852, 4.319, 10.07], [7.828, 9.237, 7.247], [9.665, 9.428, 23.426], [1.674, 0.771, 19.272], [9.914, 7.742, 19.338], [0.278, 0.678, 23.147], [6.997, 7.678, 24.517], [5.846, 2.428, 24.956], [4.406, 2.426, 23.437], [3.037, 9.42, 24.899], [4.159, 9.384, 21.292], [0.593, 5.929, 24.962], [4.58, 0.738, 19.519], [5.846, 5.932, 24.956], [9.539, 0.67, 19.294], [9.468, 2.408, 21.285], [6.998, 4.179, 24.522], [3.036, 5.923, 24.91], [1.632, 9.285, 20.782], [0.279, 4.177, 23.15], [9.663, 2.429, 23.429], [2.739, 7.664, 20.942], [3.0, 0.677, 22.951], [5.526, 4.176, 23.141], [3.037, 2.419, 24.915], [4.355, 4.041, 19.577], [9.664, 5.929, 23.425], [4.202, 2.396, 21.324], [0.594, 2.426, 24.966], [4.764, 5.88, 17.742], [6.95, 2.29, 20.449], [6.984, 9.635, 20.738], [6.814, 4.867, 19.7], [0.328, 5.701, 19.022], [0.376, 2.377, 19.547], [5.763, 2.649, 17.908], [3.516, 7.362, 17.189], [5.527, 7.675, 23.131], [4.409, 5.924, 23.436], [3.003, 7.664, 22.951], [8.285, 2.432, 24.894], [0.456, 9.607, 19.141], [9.528, 4.06, 19.249], [9.855, 6.177, 17.143], [1.746, 7.674, 24.536], [1.744, 4.173, 24.542], [8.254, 4.178, 22.937], [9.451, 9.458, 21.309], [8.342, 7.827, 20.723], [8.253, 0.682, 22.937], [6.994, 0.679, 24.52], [4.188, 5.923, 21.28], [2.962, 0.688, 20.824], [8.285, 9.429, 24.887], [2.786, 4.114, 20.833], [1.546, 4.03, 19.21], [8.211, 0.685, 20.815], [3.001, 4.166, 22.958], [0.595, 9.426, 24.963], [4.41, 9.425, 23.428], [6.636, 2.374, 14.872], [1.746, 0.674, 24.538], [6.324, 10.006, 14.929], [0.282, 7.679, 23.142], [8.232, 4.056, 20.769], [5.846, 9.428, 24.95], [8.286, 5.932, 24.889], [5.082, 7.476, 15.728], [8.256, 7.676, 22.935], [4.05, 7.723, 13.425], [9.084, 5.94, 21.211], [5.524, 0.678, 23.135], [0.578, 7.747, 16.537], [5.389, 9.34, 19.473], [9.806, 7.629, 15.033], [9.67, 4.39, 12.86], [6.507, 7.399, 19.811], [1.504, 9.387, 11.069], [5.333, 8.73, 11.163], [6.752, 0.811, 13.665], [1.813, 8.79, 17.861], [0.051, 0.355, 12.591], [6.274, 8.908, 16.493], [8.267, 9.683, 10.958], [9.941, 1.088, 16.414], [5.339, 5.048, 13.903], [5.288, 2.43, 19.678], [1.612, 8.899, 13.606], [7.585, 7.647, 16.663], [5.049, 3.876, 12.685], [8.625, 6.262, 15.618], [7.293, 7.001, 14.108], [6.919, 3.088, 16.567], [4.585, 9.069, 17.506], [8.361, 1.998, 16.972], [0.468, 2.109, 17.466], [0.328, 1.64, 14.826], [8.61, 0.71, 14.48], [1.75, 6.348, 17.765], [6.817, 9.851, 18.035], [2.259, 7.278, 15.39], [5.082, 1.972, 13.074], [5.38, 6.752, 14.072], [10.206, 9.782, 16.942], [1.569, 6.044, 20.711], [5.246, 5.854, 19.518], [3.965, 7.609, 19.359], [7.424, 4.858, 16.491], [8.604, 8.285, 11.939], [1.692, 2.402, 21.146]]}, "structure_after_r2SCAN": {"cell_angstrom": [10.5, 10.5, 30.0], "elements": "O O O O O Si Si O Si Si Si O Si Si O O O Si O Si Si O O Si Si Si O O O O O Si O O O O O O O O Si O O O Si O O O O O O O O Si O O O Si Si O Si Si Si O Si O Si O O O O O Hf O O O Hf O Hf O O O O O O O Hf O O O Hf Hf O O O O Hf O O O O O O Hf Hf O Hf O Hf O O Hf O O Hf Hf O O Hf O Hf O Hf O Hf O Hf O O Hf O Hf O O Hf O O O O O O O Hf Hf O Al O O Al Ta O O Ta Al Ta O Al O O Al Ta O Ta O O O O O O O O O Al O O Ta O O O O", "tags": "101011000000111100101101001100010011001110100001010111001011010010110110211222221212112212212221212111111112222111222112211211122212121221211211111111111111111111111111111111111111", "positions_angstrom": [[2.132, 6.365, 12.697], [6.463, 9.793, 5.034], [6.525, 3.822, 11.474], [7.145, 3.904, 5.415], [2.887, 0.572, 12.778], [9.236, 0.811, 8.744], [5.062, 9.721, 5.872], [4.737, 3.018, 5.958], [2.286, 0.317, 5.951], [1.471, 7.931, 7.22], [6.609, 5.971, 8.307], [3.157, 4.156, 7.688], [2.263, 4.986, 11.795], [2.689, 7.528, 13.667], [1.592, 8.164, 8.834], [0.811, 4.331, 11.998], [5.326, 6.929, 7.932], [5.747, 4.28, 6.15], [3.53, 4.083, 12.192], [3.699, 2.698, 7.148], [2.546, 9.071, 9.786], [9.326, 2.704, 12.856], [3.79, 0.089, 5.316], [9.998, 1.412, 13.499], [8.681, 3.822, 5.983], [6.807, 9.943, 8.301], [9.503, 10.028, 9.658], [2.777, 0.047, 9.117], [4.597, 8.189, 5.762], [6.177, 4.528, 7.7], [0.676, 4.201, 8.327], [3.45, 1.47, 9.463], [8.748, 3.639, 7.602], [8.982, 10.395, 5.095], [9.632, 5.036, 14.367], [6.837, 5.91, 9.887], [1.889, 9.407, 6.663], [8.011, 6.479, 7.586], [9.84, 2.118, 9.471], [7.585, 0.866, 8.577], [2.162, 4.12, 8.998], [4.516, 2.015, 8.366], [7.844, 0.439, 11.972], [9.978, 0.842, 7.311], [9.97, 1.032, 5.695], [5.452, 10.163, 7.411], [8.366, 7.775, 5.272], [2.331, 2.628, 9.655], [2.732, 6.909, 6.968], [3.99, 8.508, 10.246], [0.962, 0.732, 5.087], [5.4, 10.099, 12.36], [4.378, 1.334, 10.75], [1.639, 10.043, 12.518], [9.45, 2.54, 5.336], [2.49, 1.681, 6.825], [8.406, 5.604, 12.049], [7.912, 9.303, 5.613], [7.9, 7.147, 12.503], [6.732, 9.261, 9.863], [9.066, 6.73, 6.327], [7.575, 4.795, 10.806], [4.341, 6.862, 6.623], [4.889, 5.607, 5.718], [4.374, 0.863, 12.258], [9.337, 5.275, 5.645], [9.741, 3.603, 8.861], [6.338, 7.422, 12.077], [0.046, 7.358, 6.657], [2.398, 5.235, 10.147], [8.927, 4.355, 10.049], [7.828, 9.237, 7.247], [10.273, 9.427, 23.326], [2.264, 0.782, 19.162], [10.476, 7.772, 19.22], [0.886, 0.678, 23.047], [7.604, 7.677, 24.417], [6.453, 2.427, 24.856], [5.014, 2.426, 23.337], [3.645, 9.419, 24.799], [4.764, 9.368, 21.203], [1.201, 5.928, 24.862], [5.158, 0.728, 19.451], [6.454, 5.931, 24.856], [10.109, 0.688, 19.183], [10.075, 2.409, 21.194], [7.605, 4.178, 24.422], [3.644, 5.922, 24.81], [2.236, 9.302, 20.667], [0.886, 4.176, 23.05], [10.27, 2.428, 23.329], [3.307, 7.661, 20.854], [3.608, 0.676, 22.851], [6.133, 4.176, 23.04], [3.644, 2.418, 24.815], [4.908, 4.056, 19.489], [10.272, 5.928, 23.325], [4.808, 2.4, 21.234], [1.201, 2.425, 24.866], [5.264, 5.903, 17.639], [7.538, 2.292, 20.358], [7.606, 9.651, 20.548], [7.36, 4.888, 19.668], [0.817, 5.699, 18.963], [0.97, 2.39, 19.448], [6.236, 2.618, 17.852], [3.934, 7.353, 17.082], [6.135, 7.674, 23.031], [5.016, 5.924, 23.336], [3.611, 7.664, 22.851], [8.892, 2.431, 24.794], [1.043, 9.637, 19.026], [10.069, 4.023, 19.145], [10.255, 6.146, 17.101], [2.353, 7.673, 24.436], [2.351, 4.172, 24.442], [8.861, 4.177, 22.837], [10.043, 9.464, 21.213], [8.924, 7.846, 20.61], [8.861, 0.682, 22.837], [7.602, 0.678, 24.42], [4.772, 5.938, 21.186], [3.548, 0.676, 20.723], [8.892, 9.428, 24.787], [3.35, 4.136, 20.738], [2.093, 4.052, 19.138], [8.812, 0.701, 20.717], [3.608, 4.165, 22.858], [1.202, 9.425, 24.863], [5.018, 9.424, 23.328], [6.939, 2.401, 14.794], [2.353, 0.674, 24.438], [6.571, 10.0, 14.773], [0.889, 7.678, 23.042], [8.801, 4.053, 20.665], [6.453, 9.427, 24.85], [8.893, 5.931, 24.789], [5.366, 7.537, 15.549], [8.863, 7.675, 22.834], [4.209, 7.761, 13.258], [9.697, 5.943, 21.073], [6.131, 0.678, 23.035], [0.951, 7.738, 16.499], [5.958, 9.329, 19.343], [10.14, 7.659, 15.046], [9.805, 4.378, 12.781], [7.064, 7.413, 19.719], [1.673, 9.304, 11.116], [5.414, 8.692, 11.191], [7.0, 0.847, 13.57], [2.329, 8.771, 17.74], [0.258, 0.373, 12.536], [6.642, 8.893, 16.333], [8.367, 9.645, 10.878], [10.398, 1.119, 16.387], [5.54, 5.115, 13.813], [5.855, 2.433, 19.617], [1.771, 8.886, 13.639], [7.876, 7.573, 16.651], [5.192, 3.886, 12.669], [8.964, 6.266, 15.593], [7.615, 7.014, 14.104], [7.337, 3.068, 16.482], [5.04, 9.048, 17.433], [8.825, 2.032, 16.897], [1.006, 2.124, 17.364], [0.573, 1.694, 14.727], [8.843, 0.656, 14.396], [2.197, 6.339, 17.701], [7.261, 9.882, 17.828], [2.585, 7.236, 15.322], [5.253, 1.987, 13.078], [5.605, 6.827, 13.882], [10.7, 9.797, 16.897], [2.139, 6.048, 20.638], [5.791, 5.878, 19.402], [4.5, 7.598, 19.267], [7.838, 4.831, 16.473], [8.794, 8.268, 11.849], [2.298, 2.399, 21.046]]}, "run_times": ["melt and quench of 2 cells with the learned potential PET-MAD, 64 runs (180 atoms): 3,320 to 6,117 s each on 4 vCPUs (AMD EPYC, Intel Xeon).", "r²SCAN relaxation, 128 runs (180 atoms): 128 to 906 s each on 16 vCPUs (AMD EPYC, Intel Xeon).", "HSE06 single point, 4 runs (180 atoms): 454 to 671 s each on 16 vCPUs (AMD EPYC)."]}